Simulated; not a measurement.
{"formula": "Pb2ZrTiO6", "space_group": "R3m", "property": "point defect", "of": {"defect": "Mo on Ti's site"}, "method": {"name": "DD-RSH-CAM supercell at one k-point, with the atoms relaxed from where r²SCAN left them after a search in PBEsol, and corrected for its size, with r²SCAN's changes of energy in a larger supercell of 130 atoms", "program": "VASP 6.6.1, with our DFT code for the band gap and the permittivities, and pydefect 0.10.1 for the correction", "known_error": "Only four levels of V to Ni in semiconductors were checked, which were 0.5 eV from measured ones on average and up to 1.2; those tests had no larger supercell, no relaxation in the hybrid and no 4d or 5d guest. This method failed a later check on impurities of many sorts, though it would have passed without the cases in Ge. It missed 6 of 24 measured levels, and we allowed at most a fifth. With each missed one put at a band edge, it was off by 19% of the gap on average, and a guess of mid-gap by 28%. That leaves out 82 more, which it hadn't settled or hadn't been run for. Of the 17 in hosts other than Ge it missed 3, and was off by 14%, against that guess's 25%."}, "notes": ["Charges from +2 to −4 were calculated, in a supercell of 60 atoms whose images lie 10.0 Å apart. There, at one mean-value k-point, away from Γ, VASP relaxed 43 defect structures with PBEsol, and then, with r²SCAN, the best at each charge that the defect held. A relaxation stops, often at its first step in the second functional, once it is predicted to gain under 4 meV more in the first or 8 meV in the second, and that gain is counted. One that runs out of steps may have up to 50 meV left. The size correction (after Kumagai and Oba) uses a static permittivity of 30 to 171 by axis.", "Where Mo has a partly filled d or f shell, its levels are less sure, since its starting structures and spins come from semilocal functionals, and a hybrid too can misplace such a shell.", "Each charge's spin was chosen at a k-point that splits degenerate levels, and in PBEsol unless another came close there, so a higher one may be the true one. Only the nearest neighbours are listed, so longer bonds may be left out.", "The remaining notes are on the crystal's structure and ground state.", "In a wide-gap oxide of Ti, V, Nb, Ta, Mo or W, the gap in r²SCAN is typically 0 to 15% below the measured edge of absorption, by our tests."], "caution": "The crystal's structure or ground state is in some doubt; see the notes after the results.", "values": {"host_band_gap_eV": 4.36, "stable_charges": [2, 1, 0, -1, -2], "transition_levels": [{"charges": "+2/+1", "above_valence_band_eV": 2.2, "below_conduction_band_eV": 2.16}, {"charges": "+1/0", "above_valence_band_eV": 2.57, "below_conduction_band_eV": 1.78}, {"charges": "0/-1", "above_valence_band_eV": 2.73, "below_conduction_band_eV": 1.63}, {"charges": "-1/-2", "above_valence_band_eV": 2.79, "below_conduction_band_eV": 1.57}], "capture_of_a_carrier": {"charge_before": 1, "captures": "hole", "zero_phonon_line_eV": 2.2, "relaxation_energy_eV": 1.1, "mean_phonon_energy_meV": 81, "huang_rhys_factor": null, "classical_barrier_to_nonradiative_capture_eV": 0.27, "emission_peak_if_radiative_eV": 1.1, "emission_width_at_300_K_eV": 0.73}}, "structure": {"cell": {"a": 5.735, "c": 14.245}, "sites": [["Pb", "3a", 0, 0, 0], ["Pb", "3a", 0, 0, 0.4975], ["Zr", "3a", 0, 0, 0.7296], ["Ti", "3a", 0, 0, 0.2297], ["O", "9b", 0.1667, 0.8333, 0.2936], ["O", "9b", 0.1768, 0.8232, 0.7987]], "relaxed_in": "r²SCAN", "starting_structure": "a calculated one from the Materials Project"}, "ground_state": {"method": "r²SCAN", "program": "our DFT code", "energy_above_hull_meV_per_atom": 31, "magnetic_order": "none"}, "notes_on_the_results": {"notes": ["VASP then relaxed the perfect cell and seven of the defect's structures in DD-RSH-CAM, on the same lattice. The perfect cell's atoms moved by up to 0.05 Å, which gained 0.11 eV, and the defect's structures were given the same moves beforehand. The valence-band top is the perfect cell's highest level, moved by r²SCAN's step from its k-point to the true top. The gap of 4.36 eV is DD-RSH-CAM's by our DFT code on r²SCAN's structure, less the 0.01 eV by which relaxing narrowed it at the cell's k-point. These values leave out spin–orbit coupling, which narrows the ground state's gap by 0.04 eV. DD-RSH-CAM's share of exact exchange falls from 100% at short range to 16% at long range, which is the inverse of the crystal's electronic permittivity, and is half way between at 0.3 Å. Where a band edge is made of d levels whose shell isn't full, DD-RSH-CAM's gap can be far too wide: by 1 to 3 eV in the monoxides from MnO to NiO (Liu et al., 2020, J. Phys.: Condens. Matter 32, 015502). In our tests it is 0.7 eV too wide in TiO₂, whose shell is empty, and in LiCoO₂, whose cobalt has no moment, it is 6.5 eV where HSE06 gives 4.2.", "With r²SCAN, VASP also relaxed the states that are stable or nearly so in a larger supercell, of 130 atoms whose images lie 12.8 Å apart, and corrected them likewise. That changed their energies by +0.01 eV at +2, +0.02 eV at +1, 0.00 eV at 0 and −0.07 eV at −1. DD-RSH-CAM wasn't run in that cell, and its energies at those charges are given the same changes.", "As the Fermi level rises through the gap, the defect's charge goes from +2 to +1, then 0, then −1, then −2. (+2/+1) lies 2.20 eV above the valence-band top and 2.16 eV below the conduction-band bottom. (+1/0) lies 2.57 eV above the valence-band top and 1.78 eV below the conduction-band bottom. (0/−1) lies 2.73 eV above the valence-band top and 1.63 eV below the conduction-band bottom. (−1/−2) lies 2.79 eV above the valence-band top and 1.57 eV below the conduction-band bottom.", "Counting from the valence-band top, the study from r²SCAN's energies, in HSE06's gap of 3.9 eV, has (+2/+1) at 2.36 eV; (+1/0) at 2.63 eV; (0/−1) at 2.81 eV. That puts (+2/+1) 1.53 eV, (+1/0) 1.25 eV and (0/−1) 1.07 eV below HSE06's conduction-band bottom.", "At a charge of +2, it has 6 O at 1.80 to 2.05 Å, where Ti had 6 O at 1.87 to 2.11 Å. At a charge of +1, with one unpaired electron and 81% of the atoms' spin on one Mo, it has 6 O at 1.77 to 2.07 Å, where Ti had 6 O at 1.87 to 2.11 Å. At a charge of 0, with two unpaired electrons and 92% of the atoms' spin on one Mo, it has 6 O at 1.95 to 2.08 Å, where Ti had 6 O at 1.87 to 2.11 Å. At a charge of −1, with three unpaired electrons and 92% of the atoms' spin on one Mo, it has 6 O at 2.09 Å, where Ti had 6 O at 1.87 to 2.11 Å. At a charge of −2, with four unpaired electrons and 69% of the atoms' spin on one Mo, it has 6 O at 2.08 Å, where Ti had 6 O at 1.87 to 2.11 Å.", "The defect's own relaxation in DD-RSH-CAM gained 0.05 eV at +2, 0.04 eV at +1, 0.11 eV at 0, 0.24 eV at −1, 1.01 eV at −2 and 0.44 eV at −4.", "At a charge of +1 the defect can capture a hole from the valence-band top, which frees 2.20 eV. The atoms then move, by 5.2 amu^½ Å in mass-weighted distance, and give 1.10 eV to phonons, so the emission peaks at 1.10 eV. Of that relaxation, 0.36 eV is the correction for the cell's size, mostly for the ions' polarisation beyond it. The motion and its forces are only those within the cell. By the forces that set off that motion, the phonons' mean energy is 81 meV, and so the Huang–Rhys factor is 14. That makes the band 0.70 eV wide at half its height in the cold, and 0.73 eV at 300 K. The two states' parabolas cross 0.27 eV up, which is the classical barrier to capture without light. Any error in DD-RSH-CAM's gap passes into these energies. Stiff modes rule the phonons' mean energy, and far softer ones the atoms' motion, so that Huang–Rhys factor can't be trusted. This isn't the light of a transition within Mo's own d or f shells, which wasn't calculated. This hybrid's light wasn't checked against measurement.", "The charges 0 and −1 are stable by 0.08 eV at most, which is within this method's error, so they may not all be stable. In the study in r²SCAN, the last electron at a charge of −2 is bound hardly more deeply, if at all, than one that traps itself in the perfect crystal, which gains 0.39 eV with its self-interaction avoided. So it may belong or pass to the host, and that charge may not be stable.", "The functionals r²SCAN, HSE06 and DD-RSH-CAM agree that this defect can turn positive (a donor level) or negative (an acceptor level), but not on its charges: in r²SCAN it is stable at a charge of +2, +1, 0 and −1; in HSE06 and DD-RSH-CAM at +2, +1, 0, −1 and −2. A level counts here however deep it is, and needn't dope the crystal. Of the levels that can be compared, (−1/−2) differs most: HSE06 and DD-RSH-CAM put it 79% and 64% of the way up their gaps, and differ by 15% of the gap. These results aren't independent: each hybrid starts from r²SCAN's structures and spins and tries no other charge, and r²SCAN takes HSE06's band edges.", "The remaining notes are on the crystal's structure and ground state.", "Another structure of this formula, one from the Materials Project in space group P4mm, lies 10 meV per atom below the crystal."]}, "run_times": {"this_property": ["Our DFT code, r²SCAN DFPT permittivity and Born charges with their ground state (10 atoms, 4×4×4 k-mesh, further k-points of its own for the field's response): 16 s on 4 vCPUs (AMD EPYC).", "Our DFT code, RPA@r²SCAN dielectric matrix at one q-point with its ground state (10 atoms, 4 k-points, 1,214 empty bands, 150 eV screening cutoff): 10 s on 16 vCPUs (AMD EPYC).", "Our DFT code, DD-RSH-CAM single point (10 atoms, 50 k-points): 21 s on 16 vCPUs (AMD EPYC).", "Our DFT code, DD-RSH-CAM's screened stand-in single point with band energies (10 atoms, 50 k-points, bands at 3 k-points): 44 s on 16 vCPUs (AMD EPYC).", "Our DFT code, r²SCAN single point (10 atoms, 4×4×4 k-mesh): 6 s on 4 vCPUs (AMD EPYC).", "Our DFT code, HSE06 single point with band energies (10 atoms, 50 k-points, bands at 3 k-points): 34 s on 16 vCPUs (AMD EPYC).", "Our DFT code, r²SCAN single point with band energies (10 atoms, 5×5×5 k-mesh, bands at 4 k-points): 7 s on 4 vCPUs (AMD EPYC).", "Our DFT code, r²SCAN DFPT Γ-point phonons, permittivity and Born charges with their ground state (10 atoms, 4×4×4 k-mesh, further k-points of its own for the field's response): 17 s on 16 vCPUs (AMD EPYC).", "Our DFT code, r²SCAN DFPT Γ-point phonons with their ground state (10 atoms, 320 k-points): 36 s on 16 vCPUs (AMD EPYC).", "pydefect, finite-size charge corrections, 52 runs: 2 to 3 s each on 4 vCPUs, summing to 2.1 min.", "Its runs, timed or not, include those on the perfect crystal, and the semilocal search for the defect's structures."]}}